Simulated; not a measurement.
{"material": "amorphous SiO₂/largely crystalline HfO₂ with an oxide layer of 50% Ba and 50% Sc", "family": "dipole layers between amorphous silica and largely crystalline hafnia", "design": {"dopant": "Sc", "codopant": "Ba", "share": 50}, "added_cations_1e14_per_cm2": {"Ba": 3.63, "Sc": 3.63}, "method": "Learned potentials made this structure. NEP89 quenched the two films, and PET-MAD relaxed them, and then, with every mass set to 25 u, melted the middle of the stack at 5000 K, held it at 3200 K for 4.5 ps, cooled it to 1400 K in 9 ps and then to 100 K, and relaxed it. r²SCAN at 500 eV (PAW, Γ point, dipole correction) then relaxed it for up to 12 steps, towards 0.12 eV/Å. Atoms tagged 0 stayed where the potentials put them, and those tagged 2 moved as one body. The undoped stacks' and crystalline oxides' values were calculated beforehand in the DFT code, with the same PAW files. A threshold shift is the vacuum step of a blank, which is the same stack with a layer of HfO₂, less this stack's.", "check_against_measurements": "This method missed its check: for six elements, differences between mean shifts were 0.32 V off, where 0.25 was allowed and predicting no change gives 0.44. That supports a large change's direction, and not its size. The other quantities are unchecked. No measured shift was compared for Ba. Measured with Sc alone, in other stacks: −0.05 V for a whole film of its oxide, with fixed charge taken out (Adachi et al., ECS Transactions 11(4), 157, 2007).", "limits": "There is no silicon channel, gate metal or fixed charge, and the layer was put at the interface by hand. The potentials have no explicit long-range electrostatics. PET-MAD's energies favour large dipoles more than r²SCAN's do, so it probably exaggerates differences between layers. The slab's free faces can set its gap. The melt's height is fixed by an assumed volume for each oxide, which the added thickness mostly repeats.", "note": "This is one small glass. Its step scatters from glass to glass by 0.6 to 1.2 V, depending on the layer, so only the mean of many is a prediction. A state's shares are as the DFT code divides it among the atoms, and another division would give other shares.", "zero_of_the_shifts": "The blank only adds HfO₂ to HfO₂, which should shift nothing, yet its vacuum step lies 0.26 ± 0.05 V from that of the stack with no layer, for an unknown cause. So the zero of these shifts is unsure by about that much, and those from the blank were mostly more negative than the measured ones.", "threshold_shift_of_all_cells_V": {"mean": -0.88, "standard_error": 0.081, "cells": 128, "mean_from_the_stack_with_no_layer": -0.615}, "r2SCAN": {"vacuum_step_hafnia_less_silica_eV": -0.551, "slab_gap_eV": 4.325, "highest_filled_state_shares": {"O": 0.94, "Si": 0.0, "Hf": 0.03, "Ba": 0.01, "Sc": 0.01}, "lowest_empty_state_shares": {"O": 0.63, "Si": 0.11, "Hf": 0.13, "Ba": 0.12, "Sc": 0.02}, "threshold_shift_V": -1.303, "largest_force_left_eV_per_angstrom": 0.071, "dopants": {"Ba": {"effective_coordination_number": 5.08, "oxygen_bond_angstrom": 2.676, "share_of_its_oxygens_on_Si": 0.44, "share_of_its_oxygens_on_Hf": 0.69}, "Sc": {"effective_coordination_number": 5.53, "oxygen_bond_angstrom": 2.098, "share_of_its_oxygens_on_Si": 0.21, "share_of_its_oxygens_on_Hf": 0.84}}, "Si_O_Si_bridges": 43, "oxygens_on_one_Si": 10, "O_O_bonds": 0}, "structure_from_the_learned_potentials": {"cell_angstrom": [10.5, 10.5, 29.0], "elements": "O O O O O O O O O O Si O O Si O Si O Si Si Si O O Si O Si Si O O O O O O O O O Si Si Si Si O O O O Si Si Si Si O O O O O O Si O Si Si Si O Si Si O O O Si O O O O O O O Hf O O Hf O O O Hf Hf O Hf O Hf Hf Hf Hf O Hf O O Hf O O O Hf Hf Hf O O O O O O O O O O O O Hf Hf O Hf Hf O O O Hf O O Hf O O O O O Hf O O O O O O Hf O O Hf O O O O Hf O O Ba Sc Ba O Sc O O O O Sc O Ba Sc O O Ba", "tags": "000000101001100110010111001110000001011111110011010100101011101010111111111211222211112211212122112222211112221211221211111121212122122122112222111111111111111111", "positions_angstrom": [[5.554, 1.892, 6.164], [6.562, 4.452, 5.656], [10.26, 9.547, 7.602], [0.335, 1.472, 8.72], [4.855, 10.169, 7.529], [3.696, 0.195, 5.188], [9.242, 2.357, 11.574], [0.95, 10.071, 5.275], [9.828, 8.104, 12.327], [6.982, 8.707, 7.63], [5.445, 3.518, 6.459], [2.028, 5.382, 12.495], [1.417, 1.521, 15.844], [2.313, 3.588, 6.092], [0.058, 5.784, 7.867], [3.508, 7.352, 9.599], [5.637, 5.413, 12.967], [0.138, 5.9, 6.253], [1.889, 1.726, 8.324], [4.644, 9.73, 11.161], [4.656, 7.613, 8.434], [2.079, 7.158, 8.875], [1.061, 5.005, 13.798], [7.95, 3.606, 9.488], [2.177, 0.62, 5.648], [10.296, 10.442, 8.93], [5.092, 9.112, 12.574], [1.698, 1.381, 11.988], [6.906, 3.529, 11.865], [8.821, 9.131, 5.571], [3.919, 3.954, 6.001], [5.776, 3.847, 8.048], [0.394, 7.495, 5.903], [2.238, 0.575, 7.257], [6.264, 9.827, 5.388], [4.981, 9.592, 14.165], [7.304, 8.705, 6.016], [2.956, 1.784, 11.129], [0.846, 6.128, 9.208], [10.208, 5.925, 13.65], [6.966, 1.284, 10.574], [6.352, 5.502, 10.179], [3.524, 8.73, 10.515], [2.666, 4.876, 11.1], [7.601, 5.665, 6.099], [6.919, 4.729, 8.852], [7.731, 10.276, 10.498], [4.218, 0.768, 11.464], [7.612, 5.646, 7.721], [3.688, 6.042, 10.557], [9.173, 5.46, 5.652], [8.762, 0.315, 9.33], [2.057, 3.175, 7.64], [10.387, 9.056, 6.059], [0.3, 9.478, 10.168], [5.102, 0.3, 6.045], [6.669, 5.166, 11.782], [5.566, 8.991, 8.394], [1.476, 4.831, 9.981], [9.761, 8.296, 10.676], [7.848, 2.636, 10.823], [7.103, 7.134, 5.562], [4.735, 8.318, 15.098], [1.957, 2.213, 5.226], [9.034, 6.799, 13.02], [1.336, 4.87, 5.742], [5.876, 9.581, 9.975], [8.101, 5.945, 12.042], [3.356, 3.394, 11.368], [10.286, 6.861, 10.167], [2.88, 1.582, 9.545], [6.42, 10.364, 14.453], [4.993, 3.086, 17.886], [8.348, 9.768, 19.744], [6.521, 7.168, 18.047], [1.378, 7.313, 22.279], [3.485, 9.917, 17.97], [9.52, 4.487, 18.396], [8.378, 5.947, 23.755], [10.128, 4.648, 23.384], [4.881, 2.064, 22.282], [4.881, 5.944, 23.752], [10.243, 5.926, 19.571], [9.865, 0.295, 14.184], [8.456, 2.825, 18.221], [8.456, 8.593, 18.117], [6.626, 9.896, 23.381], [6.631, 4.651, 23.382], [7.944, 10.136, 12.126], [6.57, 0.437, 19.754], [6.627, 8.424, 21.99], [1.495, 4.816, 19.264], [1.378, 2.062, 22.284], [1.351, 7.188, 20.173], [1.377, 8.753, 23.805], [8.376, 0.695, 23.759], [4.842, 8.471, 18.56], [10.314, 0.544, 19.679], [10.126, 9.898, 23.382], [3.129, 3.173, 21.998], [10.129, 3.174, 21.996], [8.375, 8.753, 23.802], [4.882, 3.504, 23.809], [10.128, 9.796, 17.995], [4.884, 9.778, 20.057], [4.919, 7.089, 20.146], [4.818, 4.076, 16.229], [4.875, 0.694, 23.754], [10.128, 8.424, 21.992], [3.128, 8.425, 21.992], [4.541, 4.68, 19.177], [8.378, 7.312, 22.277], [3.026, 5.932, 19.682], [1.597, 9.411, 16.264], [4.877, 7.312, 22.278], [3.13, 4.648, 23.384], [1.411, 1.799, 20.231], [1.379, 5.943, 23.753], [3.188, 2.015, 18.008], [6.502, 5.799, 19.552], [10.1, 7.292, 18.08], [8.308, 6.764, 20.036], [3.036, 0.527, 16.299], [10.25, 1.795, 18.096], [8.379, 3.505, 23.809], [6.458, 9.689, 17.984], [10.126, 5.895, 21.797], [8.405, 1.874, 20.079], [8.378, 2.061, 22.284], [4.902, 1.844, 20.141], [1.378, 3.502, 23.812], [3.121, 0.646, 21.798], [6.592, 1.741, 18.19], [3.128, 5.897, 21.798], [10.124, 0.646, 21.799], [3.132, 0.728, 19.669], [4.878, 8.752, 23.805], [6.626, 0.646, 21.798], [8.295, 9.6, 13.984], [1.517, 9.88, 19.663], [1.375, 0.693, 23.756], [6.63, 5.896, 21.794], [6.631, 3.175, 21.995], [3.127, 9.899, 23.382], [8.384, 1.851, 16.362], [1.838, 5.592, 15.056], [4.985, 2.865, 13.883], [6.793, 0.573, 16.475], [2.085, 8.057, 14.24], [8.164, 7.562, 14.149], [0.032, 1.836, 12.937], [8.36, 9.524, 16.175], [8.25, 8.628, 10.248], [4.968, 1.403, 16.195], [0.634, 3.473, 13.853], [1.408, 8.573, 18.151], [3.674, 0.044, 14.337], [1.334, 3.808, 16.947], [10.19, 0.539, 16.332], [6.887, 4.233, 18.381], [3.172, 7.28, 18.153], [6.018, 6.206, 15.478]]}, "structure_after_r2SCAN": {"cell_angstrom": [10.5, 10.5, 29.0], "elements": "O O O O O O O O O O Si O O Si O Si O Si Si Si O O Si O Si Si O O O O O O O O O Si Si Si Si O O O O Si Si Si Si O O O O O O Si O Si Si Si O Si Si O O O Si O O O O O O O Hf O O Hf O O O Hf Hf O Hf O Hf Hf Hf Hf O Hf O O Hf O O O Hf Hf Hf O O O O O O O O O O O O Hf Hf O Hf Hf O O O Hf O O Hf O O O O O Hf O O O O O O Hf O O Hf O O O O Hf O O Ba Sc Ba O Sc O O O O Sc O Ba Sc O O Ba", "tags": "000000101001100110010111001110000001011111110011010100101011101010111111111211222211112211212122112222211112221211221211111121212122122122112222111111111111111111", "positions_angstrom": [[5.554, 1.892, 6.164], [6.562, 4.452, 5.656], [10.26, 9.547, 7.602], [0.335, 1.472, 8.72], [4.855, 10.169, 7.529], [3.696, 0.195, 5.188], [9.28, 2.386, 11.499], [0.95, 10.071, 5.275], [9.853, 8.174, 12.311], [6.982, 8.707, 7.63], [5.445, 3.518, 6.459], [2.091, 5.491, 12.388], [1.62, 1.77, 15.645], [2.313, 3.588, 6.092], [0.058, 5.784, 7.867], [3.512, 7.372, 9.589], [5.693, 5.519, 12.916], [0.138, 5.9, 6.253], [1.889, 1.726, 8.324], [4.683, 9.741, 11.149], [4.656, 7.613, 8.434], [2.066, 7.202, 8.887], [1.172, 5.128, 13.717], [7.958, 3.612, 9.454], [2.177, 0.62, 5.648], [10.296, 10.442, 8.93], [5.176, 9.152, 12.56], [1.755, 1.428, 11.935], [6.963, 3.586, 11.851], [8.821, 9.131, 5.571], [3.919, 3.954, 6.001], [5.776, 3.847, 8.048], [0.394, 7.495, 5.903], [2.238, 0.575, 7.257], [6.264, 9.827, 5.388], [5.128, 9.736, 14.122], [7.304, 8.705, 6.016], [3.019, 1.806, 11.083], [0.845, 6.152, 9.204], [10.325, 6.063, 13.666], [6.978, 1.318, 10.545], [6.42, 5.549, 10.17], [3.55, 8.729, 10.536], [2.702, 4.897, 11.024], [7.601, 5.665, 6.099], [6.919, 4.729, 8.852], [7.76, 10.318, 10.485], [4.264, 0.782, 11.414], [7.612, 5.646, 7.721], [3.744, 6.024, 10.463], [9.173, 5.46, 5.652], [8.756, 0.322, 9.282], [2.057, 3.175, 7.64], [10.387, 9.056, 6.059], [0.308, 9.498, 10.168], [5.102, 0.3, 6.045], [6.746, 5.225, 11.767], [5.566, 8.991, 8.394], [1.488, 4.843, 9.935], [9.762, 8.322, 10.664], [7.867, 2.666, 10.798], [7.103, 7.134, 5.562], [4.847, 8.538, 15.151], [1.957, 2.213, 5.226], [9.104, 6.859, 13.029], [1.336, 4.87, 5.742], [5.886, 9.591, 9.952], [8.193, 5.967, 12.064], [3.395, 3.425, 11.303], [10.288, 6.88, 10.17], [2.919, 1.585, 9.506], [6.588, 10.454, 14.366], [5.196, 3.364, 17.792], [8.544, 10.124, 19.613], [6.711, 7.468, 17.85], [1.6, 7.717, 22.076], [3.641, 10.202, 17.821], [9.719, 4.805, 18.24], [8.599, 6.351, 23.552], [10.35, 5.052, 23.181], [5.102, 2.468, 22.079], [5.102, 6.348, 23.548], [10.471, 6.255, 19.381], [10.033, 0.394, 14.066], [8.661, 3.142, 18.001], [8.662, 8.865, 18.04], [6.848, 10.301, 23.178], [6.852, 5.055, 23.179], [8.034, 10.212, 12.087], [6.777, 0.772, 19.569], [6.848, 8.828, 21.786], [1.71, 5.166, 19.124], [1.599, 2.466, 22.08], [1.575, 7.564, 19.958], [1.598, 9.157, 23.601], [8.598, 1.099, 23.555], [5.049, 8.807, 18.354], [10.514, 0.904, 19.503], [10.348, 10.302, 23.179], [3.351, 3.578, 21.794], [10.35, 3.578, 21.793], [8.597, 9.158, 23.598], [5.103, 3.908, 23.605], [10.318, 10.083, 17.891], [5.089, 10.132, 19.86], [5.137, 7.453, 19.944], [4.907, 4.301, 16.12], [5.096, 1.099, 23.551], [10.35, 8.828, 21.789], [3.35, 8.829, 21.789], [4.769, 5.026, 19.012], [8.599, 7.716, 22.074], [3.251, 6.28, 19.495], [1.742, 9.697, 16.132], [5.099, 7.717, 22.074], [3.351, 5.052, 23.181], [1.622, 2.176, 20.021], [1.6, 6.347, 23.549], [3.39, 2.297, 17.825], [6.705, 6.138, 19.355], [10.348, 7.59, 17.881], [8.522, 7.194, 19.788], [3.214, 0.773, 16.138], [10.441, 2.094, 17.881], [8.601, 3.909, 23.605], [6.692, 9.992, 17.832], [10.347, 6.299, 21.593], [8.625, 2.256, 19.878], [8.6, 2.466, 22.08], [5.117, 2.225, 19.92], [1.599, 3.906, 23.608], [3.342, 1.05, 21.594], [6.823, 2.05, 17.99], [3.35, 6.301, 21.594], [10.345, 1.05, 21.595], [3.326, 1.059, 19.492], [5.099, 9.156, 23.602], [6.847, 1.05, 21.594], [8.469, 9.678, 13.932], [1.714, 10.241, 19.525], [1.597, 1.098, 23.553], [6.851, 6.3, 21.591], [6.852, 3.579, 21.791], [3.348, 10.304, 23.179], [8.594, 2.119, 16.145], [2.022, 5.701, 14.935], [4.948, 3.07, 13.814], [7.007, 0.848, 16.292], [2.225, 8.192, 14.232], [8.238, 7.64, 14.144], [0.106, 1.951, 12.863], [8.58, 9.742, 16.052], [8.252, 8.652, 10.238], [5.165, 1.615, 16.04], [0.71, 3.612, 13.732], [1.607, 8.882, 18.051], [3.849, 0.231, 14.214], [1.548, 4.021, 16.877], [10.405, 0.754, 16.169], [7.086, 4.562, 18.179], [3.391, 7.583, 17.943], [6.152, 6.373, 15.428]]}, "run_times": ["melt and quench of 2 cells with the learned potential PET-MAD, 64 runs (162 atoms): 1,989 to 7,762 s each on 4 vCPUs (AMD EPYC, Intel Xeon).", "r²SCAN relaxation, 128 runs (162 atoms): 109 to 644 s each on 16 vCPUs (AMD EPYC, Intel Xeon).", "HSE06 single point, 4 runs (162 atoms): 524 to 730 s each on 16 vCPUs (AMD EPYC)."]}